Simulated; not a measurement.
{"formula": "Tb4Sb3", "space_group": "I-43d", "property": "optical response and colour of a metal", "method": {"name": "r²SCAN+rVV10", "program": "our DFT code", "known_error": "In our tests on 21 metals, its reflectance near 633 nm missed the measured one by 4 percentage points in the median, but by 19 to 28 in copper, TiN and AuAl₂, and in an earlier test by 38 in VN."}, "notes": ["The spectrum is that of independent particles, without local fields or spin–orbit coupling. The free electrons' damping isn't calculated, but taken as 0.1 eV. The transitions between bands are smeared by 0.1 eV, and their lifetimes, which would smooth peaks and dips, are left out.", "A reflectance is a flat surface's at normal incidence, and the colour is that of its mirror reflection in daylight. They and ε are means over polarisations. The film is free-standing and has that mean ε, and the sunlight is AM1.5G. The sphere is far smaller than the wavelength, and a value for a range is a mean over photon energy. The dip is the lowest clear local minimum from 390 to 750 nm, and its place is only rough.", "The 4f electrons of Tb are held in the core, so every transition from or to them is missing.", "The lowest plasmon is taken as the first energy at which ε₁ rises through zero with an ε₂ under 2, or under 5 if that zero is sharp. The strongest peak of energy loss can lie far higher. Over 8 eV ε₁ often grazes zero, so the plasmon can be many eV wide, and another zero could have counted. Its energy hasn't been tested against measurement.", "The remaining notes are on the crystal's structure and ground state.", "Tb is calculated as trivalent, with its 4f electrons held in the core, so their moment and levels are left out. Its PAW file is pslibrary's, regenerated with an added f projector that was set by agreement with VASP.", "The ground state's values with spin–orbit coupling are our DFT code's without it, plus the changes that VASP finds in r²SCAN, since our DFT code can't add it with our PAW files that hold 4f electrons in the core."], "structure": {"cell": {"a": 9.162}, "sites": [["Tb", "16c", 0.0718, 0.0718, 0.0718], ["Sb", "12a", 0.375, 0, 0.25]], "relaxed_in": "r²SCAN+rVV10", "starting_structure": "a measured one from the Crystallography Open Database"}, "values": {"unscreened_plasma_energy_of_free_electrons_eV": 2.37, "lowest_plasmon_eV": 15.3, "interband_onset_eV": null, "reflectance_percent": {"450 nm": 39, "550 nm": 35, "633 nm": 40, "650 nm": 40}, "permittivity_at_633_nm": {"ε1": 2.2, "ε2": 11}, "dip_in_reflectance": {"wavelength_nm": 580, "reflectance_percent": 33}, "interband_ε2": {"0.5 eV": 79, "0.75 eV": 14, "1 eV": 12, "1.25 eV": 17, "1.5 eV": 14, "2 eV": 9.9, "3 eV": 12, "5 eV": 11}, "colour_CIELAB": {"L*": 66, "a*": 4, "b*": -3, "C*": 5}, "sunlight_absorbed_by_an_opaque_piece_percent": 54, "daylight_through_a_10_nm_film_percent": 43, "absorption_of_a_small_sphere_in_water_um2_per_um3": {"400 to 700 nm": 15, "700 to 1350 nm": 9.1}, "mean_interband_ε2_from_800_to_2500_nm": 21}, "ground_state": {"method": "r²SCAN+rVV10", "program": "our DFT code", "energy_above_hull_meV_per_atom": 31, "magnetic_order_without_4f_moments": "none"}, "notes_on_the_results": {"notes": ["The mean ε₁ first rises through zero at 0.21 eV, but with an ε₂ of 176 that is too damped to count as a plasmon. The lowest zero that is sharp, or has little loss, is the plasmon at 15.30 eV.", "Up to 8 eV, the mean ε₂ of the transitions between bands has local peaks of 17 at 1.3 eV and 12 at 4.2 eV. It is already over 1 at 0.3 eV, the lowest energy that is looked at, so no onset is given. A clear window, in which it stays under 1 just above the plasmon, is looked for only where the plasmon lies under 5 eV.", "Between 0.5 and 5 eV, a small sphere of it in water absorbs with its most prominent peak at 2.04 eV, where its cross-section for each volume is 17 μm² per μm³ and ε is 2.3 + 9.0i. By 5 eV that cross-section has risen further, to 45. The sphere's plasmon needs ε₁ near −3.5 and a small ε₂."]}, "run_times": {"this_property": ["Our DFT code, r²SCAN+rVV10 single point with independent-particle optics (14 atoms, 6×6×6 k-mesh, 145 empty bands): 16 min on 4 vCPUs (AMD EPYC)."]}}